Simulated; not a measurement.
{"material": "amorphous Ta₀.₈Mg₀.₂O₂.₂ on GaN", "family": "amorphous insulators on GaN and silicon carbide", "design": {"channel": "GaN", "host": "Ta", "guest": "Mg", "share": 0.2, "nitrogen": 0}, "what": "one periodic stack of amorphous Ta₀.₈Mg₀.₂O₂.₂ and GaN(0001), with two interfaces", "formula": "Ga120Mg7Ta28H18N120O86", "method": "Quenched from the melt with the learned potential PET-MAD, and partly relaxed in r²SCAN with the channel's inner planes held. The barriers use this stack's line-up, HSE06 edges for the channel, and dielectric-dependent PBE0 edges for the vibrating glass. The channel is two mirrored halves, whose backs are capped with hydrogen and face each other across a gap.", "check_against_measurements": {"summary": "Barriers for holes were compared with 18 photoemission values from three groups, mostly of simple oxides on GaN. A change of insulator within one group's values was 0.63 eV off, against 1.03 eV for predicting no change, but among the metal oxides alone it was hardly better than predicting no change. Barriers for electrons failed the same check (1.6 eV off, no better than no change), and oxynitrides, the interface's own dipole and the other properties are unchecked.", "properties": {"barrier for holes": {"bar": "missed, with an error in a change of 0.63 eV, where 0.5 was allowed and predicting no change gives 1.03", "least_change_taken_as_resolved": "0.65 eV"}}, "failed": {"barrier for electrons": "an error in a change of 1.63 eV, against a bar of 0.50 and 1.60 for predicting no change"}}, "known_limit": "Against 12 measured cases on GaN and SiC, ten of this method's conduction edges were within about 0.8 eV, as often high as low. MgO's was about 3 eV too low, and that of an oxide of Al and Ti 1.5 eV too high. So a change in the barrier for electrons between insulators was no better than predicting none.", "caveats": ["By our own rule, a cell is partly crystallised if its cations' strongest Bragg peak is over half a perfect crystal's. Glassy ones have 0.15 to 0.4 of it, and some lie between.", "The hybrid's gaps of these glasses can miss those of real films by about 2 eV either way. Silica's is 9.9 eV against a measured 8.9 (Afanas'ev and Stesmans, 2000), and MgO's barriers on GaN are 2.3 eV for holes and 0.1 for electrons, against a measured 1.2 and 2.8 (Supardan and colleagues, 2019)."], "against_photoemission": "This very pair wasn't compared. In the check's Ta₂O₅ on GaN, the insulator's conduction edge over the channel's valence edge is 0.78 eV above one group's measured value, and the barrier for holes is 0.44 eV above one group's measured value. This design may miss by another amount.", "quench_ps": 14.1, "partly_crystallised": false, "strongest_bragg_peak_of_the_cations": 0.213, "barriers_ev": {"electrons": 1.214, "holes": 1.543}, "r2scan_gap_at_one_k_point_ev": 2.23, "largest_force_left_ev_angstrom": 0.093, "structure_from_learned_potential": {"lattice_angstrom": [[9.567, 5.524, 0.0], [-9.567, 5.524, 0.0], [0.0, 0.0, 46.965]], "sites_fractional": [["Ga", 0.9962, 0.4983, 0.5974], ["Ga", 0.1688, 0.8346, 0.5987], ["Ga", 0.0083, 0.0046, 0.5998], ["Ga", 0.1578, 0.3319, 0.5988], ["Ga", 0.3357, 0.6723, 0.5998], ["Ga", 0.3338, 0.1752, 0.5985], ["Ga", 0.5043, 0.5123, 0.5955], ["Ga", 0.671, 0.837, 0.5957], ["Ga", 0.5014, 0.0055, 0.5971], ["Ga", 0.6661, 0.3381, 0.5953], ["Ga", 0.8372, 0.6691, 0.5949], ["Ga", 0.8315, 0.1714, 0.5942], ["N", 0.1667, 0.6661, 0.5852], ["N", 0.3338, 0.0057, 0.5849], ["N", 0.1671, 0.1718, 0.5842], ["N", 0.3284, 0.5017, 0.5856], ["N", 0.5013, 0.8364, 0.584], ["N", 0.4986, 0.3403, 0.5834], ["N", 0.6737, 0.6747, 0.582], ["N", 0.8404, 0.0048, 0.5845], ["N", 0.6628, 0.1696, 0.5822], ["N", 0.8347, 0.5009, 0.5818], ["N", 0.0062, 0.8391, 0.5841], ["N", 0.9982, 0.3363, 0.5823], ["Ga", 0.1667, 0.6664, 0.543], ["Ga", 0.3332, 0.001, 0.5428], ["Ga", 0.1666, 0.1674, 0.5428], ["Ga", 0.3316, 0.4999, 0.543], ["Ga", 0.4995, 0.8333, 0.5423], ["Ga", 0.4992, 0.3337, 0.5421], ["Ga", 0.6678, 0.6676, 0.5411], ["Ga", 0.8354, 0.0004, 0.5424], ["Ga", 0.6656, 0.1668, 0.5413], ["Ga", 0.8339, 0.4997, 0.5413], ["Ga", 0.0017, 0.835, 0.5425], ["Ga", 0.0005, 0.3344, 0.5415], ["N", 0.0, 0.5, 0.5285], ["N", 0.1667, 0.8333, 0.5285], ["N", 0.0, 0.0, 0.5285], ["N", 0.1667, 0.3333, 0.5285], ["N", 0.3333, 0.6667, 0.5285], ["N", 0.3333, 0.1667, 0.5285], ["N", 0.5, 0.5, 0.5285], ["N", 0.6667, 0.8333, 0.5285], ["N", 0.5, 0.0, 0.5285], ["N", 0.6667, 0.3333, 0.5285], ["N", 0.8333, 0.6667, 0.5285], ["N", 0.8333, 0.1667, 0.5285], ["Ga", 0.0, 0.5, 0.4868], ["Ga", 0.1667, 0.8333, 0.4868], ["Ga", 0.0, 0.0, 0.4868], ["Ga", 0.1667, 0.3333, 0.4868], ["Ga", 0.3333, 0.6667, 0.4868], ["Ga", 0.3333, 0.1667, 0.4868], ["Ga", 0.5, 0.5, 0.4868], ["Ga", 0.6667, 0.8333, 0.4868], ["Ga", 0.5, 0.0, 0.4868], ["Ga", 0.6667, 0.3333, 0.4868], ["Ga", 0.8333, 0.6667, 0.4868], ["Ga", 0.8333, 0.1667, 0.4868], ["N", 0.1667, 0.6667, 0.4732], ["N", 0.3333, 1.0, 0.4732], ["N", 0.1667, 0.1667, 0.4732], ["N", 0.3333, 0.5, 0.4732], ["N", 0.5, 0.8333, 0.4732], ["N", 0.5, 0.3333, 0.4732], ["N", 0.6667, 0.6667, 0.4732], ["N", 0.8333, 1.0, 0.4732], ["N", 0.6667, 0.1667, 0.4732], ["N", 0.8333, 0.5, 0.4732], ["N", 0.0, 0.8333, 0.4732], ["N", 1.0, 0.3333, 0.4732], ["Ga", 0.1667, 0.6667, 0.4315], ["Ga", 0.3333, 1.0, 0.4315], ["Ga", 0.1667, 0.1667, 0.4315], ["Ga", 0.3333, 0.5, 0.4315], ["Ga", 0.5, 0.8333, 0.4315], ["Ga", 0.5, 0.3333, 0.4315], ["Ga", 0.6667, 0.6667, 0.4315], ["Ga", 0.8333, 1.0, 0.4315], ["Ga", 0.6667, 0.1667, 0.4315], ["Ga", 0.8333, 0.5, 0.4315], ["Ga", 0.0, 0.8333, 0.4315], ["Ga", 1.0, 0.3333, 0.4315], ["N", 0.0, 0.5, 0.4179], ["N", 0.1667, 0.8333, 0.4179], ["N", 0.0, 0.0, 0.4179], ["N", 0.1667, 0.3333, 0.4179], ["N", 0.3333, 0.6667, 0.4179], ["N", 0.3333, 0.1667, 0.4179], ["N", 0.5, 0.5, 0.4179], ["N", 0.6667, 0.8333, 0.4179], ["N", 0.5, 0.0, 0.4179], ["N", 0.6667, 0.3333, 0.4179], ["N", 0.8333, 0.6667, 0.4179], ["N", 0.8333, 0.1667, 0.4179], ["Ga", 0.0, 0.5, 0.3762], ["Ga", 0.1667, 0.8333, 0.3762], ["Ga", 0.0, 0.0, 0.3762], ["Ga", 0.1667, 0.3333, 0.3762], ["Ga", 0.3333, 0.6667, 0.3762], ["Ga", 0.3333, 0.1667, 0.3762], ["Ga", 0.5, 0.5, 0.3762], ["Ga", 0.6667, 0.8333, 0.3762], ["Ga", 0.5, 0.0, 0.3762], ["Ga", 0.6667, 0.3333, 0.3762], ["Ga", 0.8333, 0.6667, 0.3762], ["Ga", 0.8333, 0.1667, 0.3762], ["N", 0.1667, 0.6667, 0.3626], ["N", 0.3333, 1.0, 0.3626], ["N", 0.1667, 0.1667, 0.3626], ["N", 0.3333, 0.5, 0.3626], ["N", 0.5, 0.8333, 0.3626], ["N", 0.5, 0.3333, 0.3626], ["N", 0.6667, 0.6667, 0.3626], ["N", 0.8333, 1.0, 0.3626], ["N", 0.6667, 0.1667, 0.3626], ["N", 0.8333, 0.5, 0.3626], ["N", 0.0, 0.8333, 0.3626], ["N", 1.0, 0.3333, 0.3626], ["H", 0.3333, 1.0, 0.3409], ["H", 0.1667, 0.1667, 0.3409], ["H", 0.3333, 0.5, 0.3409], ["H", 0.5, 0.8333, 0.3409], ["H", 0.6667, 0.6667, 0.3409], ["H", 0.6667, 0.1667, 0.3409], ["H", 0.8333, 0.5, 0.3409], ["H", 0.0, 0.8333, 0.3409], ["H", 1.0, 0.3333, 0.3409], ["Ga", 0.9979, 0.4961, 0.0001], ["Ga", 0.1668, 0.8298, 0.0001], ["Ga", 0.9991, 0.9968, 0.9986], ["Ga", 0.1656, 0.333, 0.9996], ["Ga", 0.3309, 0.6624, 0.0025], ["Ga", 0.3327, 0.1623, 0.998], ["Ga", 0.496, 0.4958, 0.0025], ["Ga", 0.6655, 0.8282, 0.002], ["Ga", 0.504, 0.9978, 0.9992], ["Ga", 0.668, 0.3331, 0.997], ["Ga", 0.8296, 0.6642, 0.998], ["Ga", 0.8361, 0.1663, 0.9993], ["N", 0.1639, 0.6637, 0.0138], ["N", 0.3362, 0.9981, 0.0127], ["N", 0.1667, 0.1644, 0.0122], ["N", 0.3304, 0.4963, 0.0148], ["N", 0.4994, 0.8312, 0.0148], ["N", 0.4988, 0.3272, 0.0123], ["N", 0.6657, 0.662, 0.0147], ["N", 0.8339, 0.9975, 0.0128], ["N", 0.6684, 0.1675, 0.0121], ["N", 0.8308, 0.4992, 0.0123], ["N", 0.9975, 0.8295, 0.0127], ["N", 0.9996, 0.3314, 0.0147], ["Ga", 0.1657, 0.6661, 0.0554], ["Ga", 0.3342, 0.0001, 0.0546], ["Ga", 0.1669, 0.1665, 0.0544], ["Ga", 0.3325, 0.4991, 0.0559], ["Ga", 0.5001, 0.8337, 0.0557], ["Ga", 0.5001, 0.3315, 0.0546], ["Ga", 0.6673, 0.6662, 0.0557], ["Ga", 0.8342, 0.0004, 0.0549], ["Ga", 0.6673, 0.1674, 0.0543], ["Ga", 0.8326, 0.4999, 0.0543], ["Ga", 0.999, 0.8325, 0.0546], ["Ga", 0.0001, 0.3332, 0.0553], ["N", 0.0, 0.5, 0.0689], ["N", 0.1667, 0.8333, 0.0689], ["N", 0.0, 0.0, 0.0689], ["N", 0.1667, 0.3333, 0.0689], ["N", 0.3333, 0.6667, 0.0689], ["N", 0.3333, 0.1667, 0.0689], ["N", 0.5, 0.5, 0.0689], ["N", 0.6667, 0.8333, 0.0689], ["N", 0.5, 0.0, 0.0689], ["N", 0.6667, 0.3333, 0.0689], ["N", 0.8333, 0.6667, 0.0689], ["N", 0.8333, 0.1667, 0.0689], ["Ga", 0.0, 0.5, 0.1106], ["Ga", 0.1667, 0.8333, 0.1106], ["Ga", 0.0, 0.0, 0.1106], ["Ga", 0.1667, 0.3333, 0.1106], ["Ga", 0.3333, 0.6667, 0.1106], ["Ga", 0.3333, 0.1667, 0.1106], ["Ga", 0.5, 0.5, 0.1106], ["Ga", 0.6667, 0.8333, 0.1106], ["Ga", 0.5, 0.0, 0.1106], ["Ga", 0.6667, 0.3333, 0.1106], ["Ga", 0.8333, 0.6667, 0.1106], ["Ga", 0.8333, 0.1667, 0.1106], ["N", 0.1667, 0.6667, 0.1242], ["N", 0.3333, 1.0, 0.1242], ["N", 0.1667, 0.1667, 0.1242], ["N", 0.3333, 0.5, 0.1242], ["N", 0.5, 0.8333, 0.1242], ["N", 0.5, 0.3333, 0.1242], ["N", 0.6667, 0.6667, 0.1242], ["N", 0.8333, 1.0, 0.1242], ["N", 0.6667, 0.1667, 0.1242], ["N", 0.8333, 0.5, 0.1242], ["N", 0.0, 0.8333, 0.1242], ["N", 1.0, 0.3333, 0.1242], ["Ga", 0.1667, 0.6667, 0.1659], ["Ga", 0.3333, 1.0, 0.1659], ["Ga", 0.1667, 0.1667, 0.1659], ["Ga", 0.3333, 0.5, 0.1659], ["Ga", 0.5, 0.8333, 0.1659], ["Ga", 0.5, 0.3333, 0.1659], ["Ga", 0.6667, 0.6667, 0.1659], ["Ga", 0.8333, 1.0, 0.1659], ["Ga", 0.6667, 0.1667, 0.1659], ["Ga", 0.8333, 0.5, 0.1659], ["Ga", 0.0, 0.8333, 0.1659], ["Ga", 1.0, 0.3333, 0.1659], ["N", 0.0, 0.5, 0.1795], ["N", 0.1667, 0.8333, 0.1795], ["N", 0.0, 0.0, 0.1795], ["N", 0.1667, 0.3333, 0.1795], ["N", 0.3333, 0.6667, 0.1795], ["N", 0.3333, 0.1667, 0.1795], ["N", 0.5, 0.5, 0.1795], ["N", 0.6667, 0.8333, 0.1795], ["N", 0.5, 0.0, 0.1795], ["N", 0.6667, 0.3333, 0.1795], ["N", 0.8333, 0.6667, 0.1795], ["N", 0.8333, 0.1667, 0.1795], ["Ga", 0.0, 0.5, 0.2212], ["Ga", 0.1667, 0.8333, 0.2212], ["Ga", 0.0, 0.0, 0.2212], ["Ga", 0.1667, 0.3333, 0.2212], ["Ga", 0.3333, 0.6667, 0.2212], ["Ga", 0.3333, 0.1667, 0.2212], ["Ga", 0.5, 0.5, 0.2212], ["Ga", 0.6667, 0.8333, 0.2212], ["Ga", 0.5, 0.0, 0.2212], ["Ga", 0.6667, 0.3333, 0.2212], ["Ga", 0.8333, 0.6667, 0.2212], ["Ga", 0.8333, 0.1667, 0.2212], ["N", 0.1667, 0.6667, 0.2348], ["N", 0.3333, 1.0, 0.2348], ["N", 0.1667, 0.1667, 0.2348], ["N", 0.3333, 0.5, 0.2348], ["N", 0.5, 0.8333, 0.2348], ["N", 0.5, 0.3333, 0.2348], ["N", 0.6667, 0.6667, 0.2348], ["N", 0.8333, 1.0, 0.2348], ["N", 0.6667, 0.1667, 0.2348], ["N", 0.8333, 0.5, 0.2348], ["N", 0.0, 0.8333, 0.2348], ["N", 1.0, 0.3333, 0.2348], ["H", 0.3333, 1.0, 0.2565], ["H", 0.1667, 0.1667, 0.2565], ["H", 0.3333, 0.5, 0.2565], ["H", 0.5, 0.8333, 0.2565], ["H", 0.6667, 0.6667, 0.2565], ["H", 0.6667, 0.1667, 0.2565], ["H", 0.8333, 0.5, 0.2565], ["H", 0.0, 0.8333, 0.2565], ["H", 1.0, 0.3333, 0.2565], ["O", 0.8415, 0.1102, 0.6797], ["Ta", 0.3453, 0.872, 0.6649], ["O", 0.0895, 0.662, 0.8617], ["O", 0.6422, 0.7966, 0.9632], ["O", 0.3382, 0.0317, 0.675], ["O", 0.5625, 0.9247, 0.8148], ["O", 0.1202, 0.3776, 0.8505], ["O", 0.9589, 0.4583, 0.6369], ["O", 0.1347, 0.8893, 0.8274], ["O", 0.0517, 0.2448, 0.9076], ["O", 0.7281, 0.5131, 0.7344], ["O", 0.3113, 0.1307, 0.958], ["O", 0.2565, 0.009, 0.7428], ["Ta", 0.7054, 0.3597, 0.9184], ["O", 0.3761, 0.2517, 0.7684], ["Ta", 0.7167, 0.0133, 0.8431], ["O", 0.4583, 0.4439, 0.7205], ["O", 0.6842, 0.8619, 0.6358], ["Ta", 0.4285, 0.1119, 0.7649], ["O", 0.349, 0.91, 0.7824], ["O", 0.618, 0.9693, 0.8754], ["Ta", 0.1619, 0.9829, 0.9402], ["O", 0.8375, 0.308, 0.9145], ["O", 0.6603, 0.3646, 0.6337], ["Ta", 0.5354, 0.4101, 0.752], ["Ta", 0.9249, 0.1728, 0.7591], ["Ta", 0.8172, 0.5008, 0.657], ["O", 0.327, 0.6601, 0.8691], ["O", 0.2102, 0.8272, 0.6368], ["O", 0.4849, 0.4965, 0.9633], ["O", 0.0815, 0.9555, 0.6985], ["Ta", 0.21, 0.697, 0.8953], ["Mg", 0.944, 0.3182, 0.8297], ["O", 0.9101, 0.6543, 0.6865], ["Mg", 0.6254, 0.5512, 0.8133], ["O", 0.0558, 0.0101, 0.6383], ["O", 0.8793, 0.282, 0.7385], ["Ta", 0.7618, 0.648, 0.7054], ["O", 0.7262, 0.1866, 0.8312], ["Ta", 0.4832, 0.6498, 0.6642], ["O", 0.9789, 0.2504, 0.7941], ["Ta", 0.1409, 0.9308, 0.8711], ["O", 0.3414, 0.6751, 0.963], ["Ta", 0.6234, 0.6164, 0.9399], ["O", 0.0419, 0.1124, 0.7412], ["O", 0.5553, 0.2487, 0.7366], ["O", 0.8319, 0.6735, 0.8206], ["Ta", 0.094, 0.215, 0.8722], ["O", 0.4448, 0.1473, 0.8109], ["Ta", 0.2529, 0.8152, 0.7407], ["O", 0.3625, 0.612, 0.6977], ["Ta", 0.8985, 0.5931, 0.8538], ["O", 0.7914, 0.6597, 0.9588], ["O", 0.2171, 0.2262, 0.6898], ["Ta", 0.3286, 0.518, 0.8487], ["O", 0.5253, 0.8786, 0.6798], ["O", 0.871, 0.1834, 0.961], ["O", 0.17, 0.0719, 0.8994], ["O", 0.5116, 0.5782, 0.8411], ["Mg", 0.7559, 0.341, 0.7227], ["O", 0.1291, 0.5361, 0.9137], ["O", 0.6172, 0.1433, 0.7789], ["O", 0.0932, 0.3823, 0.6911], ["Ta", 0.9555, 0.3001, 0.6625], ["Ta", 0.0038, 0.3385, 0.9409], ["O", 0.4968, 0.7533, 0.7643], ["Mg", 0.4987, 0.3782, 0.6527], ["O", 0.2859, 0.5392, 0.8094], ["O", 0.8636, 0.6504, 0.6323], ["O", 0.3691, 0.7024, 0.6397], ["O", 0.6665, 0.3389, 0.9571], ["O", 0.1688, 0.8431, 0.9609], ["Ta", 0.2722, 0.4155, 0.7043], ["O", 0.5411, 0.5718, 0.6327], ["O", 0.8506, 0.8092, 0.7296], ["Ta", 0.0405, 0.9356, 0.7385], ["O", 0.5475, 0.7069, 0.9164], ["Ta", 0.4885, 0.8068, 0.9432], ["O", 0.8009, 0.9083, 0.8288], ["O", 0.1565, 0.3517, 0.9611], ["O", 0.5037, 0.533, 0.7778], ["O", 0.6563, 0.4129, 0.7874], ["O", 0.7942, 0.1693, 0.6327], ["Mg", 0.3341, 0.9451, 0.8228], ["O", 0.0172, 0.9846, 0.9587], ["O", 0.5166, 0.0036, 0.6371], ["O", 0.9893, 0.9211, 0.7826], ["O", 0.6573, 0.4758, 0.6795], ["Mg", 0.4877, 0.0222, 0.8909], ["O", 0.906, 0.148, 0.8568], ["Ta", 0.6362, 0.2856, 0.816], ["O", 0.7532, 0.0028, 0.7636], ["O", 0.1368, 0.8294, 0.9065], ["O", 0.077, 0.0532, 0.8496], ["O", 0.2558, 0.7881, 0.7005], ["O", 0.8171, 0.5038, 0.8868], ["Ta", 0.3438, 0.5712, 0.7714], ["O", 0.3779, 0.4492, 0.6681], ["O", 0.6522, 0.7124, 0.6857], ["O", 0.3356, 0.2042, 0.6374], ["Ta", 0.6811, 0.0014, 0.6566], ["O", 0.0833, 0.3003, 0.6356], ["O", 0.552, 0.2227, 0.8977], ["Ta", 0.9528, 0.8759, 0.8206], ["O", 0.6075, 0.4839, 0.9116], ["O", 0.0667, 0.7693, 0.7446], ["Mg", 0.4952, 0.3658, 0.8786], ["O", 0.9444, 0.7921, 0.8654], ["O", 0.9858, 0.475, 0.9616], ["Ta", 0.5663, 0.9445, 0.7737], ["O", 0.6029, 0.3882, 0.8433], ["O", 0.309, 0.3483, 0.8691], ["O", 0.3268, 0.9591, 0.8647], ["O", 0.4687, 0.9668, 0.7393], ["O", 0.3854, 0.8403, 0.9124], ["O", 0.2427, 0.4221, 0.7459], ["O", 0.5336, 0.9781, 0.9605], ["Ta", 0.1908, 0.0774, 0.6674], ["O", 0.8692, 0.4494, 0.8281], ["O", 0.2345, 0.6517, 0.757], ["O", 0.8322, 0.3602, 0.6824]]}, "structure_after_r2scan": {"lattice_angstrom": [[9.567, 5.524, 0.0], [-9.567, 5.524, 0.0], [0.0, 0.0, 46.965]], "sites_fractional": [["Ga", 0.9961, 0.4971, 0.5978], ["Ga", 0.169, 0.8332, 0.5992], ["Ga", 0.0084, 0.0031, 0.6001], ["Ga", 0.1584, 0.3313, 0.5989], ["Ga", 0.3363, 0.6708, 0.6001], ["Ga", 0.3334, 0.1728, 0.5986], ["Ga", 0.5026, 0.5091, 0.5954], ["Ga", 0.6713, 0.8361, 0.5956], ["Ga", 0.5019, 0.0043, 0.5974], ["Ga", 0.6674, 0.3377, 0.5959], ["Ga", 0.8375, 0.6677, 0.5957], ["Ga", 0.8314, 0.1696, 0.5941], ["N", 0.1671, 0.6652, 0.5856], ["N", 0.334, 0.0038, 0.5851], ["N", 0.1671, 0.1707, 0.5844], ["N", 0.3283, 0.5009, 0.5853], ["N", 0.5016, 0.8355, 0.5842], ["N", 0.4989, 0.3382, 0.5836], ["N", 0.673, 0.6726, 0.5825], ["N", 0.8407, 0.0036, 0.5844], ["N", 0.6632, 0.1687, 0.5825], ["N", 0.8353, 0.5003, 0.5821], ["N", 0.0061, 0.8377, 0.5845], ["N", 0.9981, 0.3351, 0.5826], ["Ga", 0.1667, 0.6663, 0.5431], ["Ga", 0.3333, 0.0007, 0.5429], ["Ga", 0.1666, 0.1673, 0.5428], ["Ga", 0.3314, 0.4999, 0.5429], ["Ga", 0.4995, 0.8333, 0.5424], ["Ga", 0.4993, 0.3334, 0.5422], ["Ga", 0.668, 0.6675, 0.5414], ["Ga", 0.8355, 0.0004, 0.5423], ["Ga", 0.6655, 0.1669, 0.5415], ["Ga", 0.834, 0.4997, 0.5415], ["Ga", 0.0016, 0.8348, 0.5427], ["Ga", 0.0006, 0.3344, 0.5417], ["N", 0.0, 0.5, 0.5285], ["N", 0.1667, 0.8333, 0.5285], ["N", 0.0, 0.0, 0.5285], ["N", 0.1667, 0.3333, 0.5285], ["N", 0.3333, 0.6667, 0.5285], ["N", 0.3333, 0.1667, 0.5285], ["N", 0.5, 0.5, 0.5285], ["N", 0.6667, 0.8333, 0.5285], ["N", 0.5, 0.0, 0.5285], ["N", 0.6667, 0.3333, 0.5285], ["N", 0.8333, 0.6667, 0.5285], ["N", 0.8333, 0.1667, 0.5285], ["Ga", 0.0, 0.5, 0.4868], ["Ga", 0.1667, 0.8333, 0.4868], ["Ga", 0.0, 0.0, 0.4868], ["Ga", 0.1667, 0.3333, 0.4868], ["Ga", 0.3333, 0.6667, 0.4868], ["Ga", 0.3333, 0.1667, 0.4868], ["Ga", 0.5, 0.5, 0.4868], ["Ga", 0.6667, 0.8333, 0.4868], ["Ga", 0.5, 0.0, 0.4868], ["Ga", 0.6667, 0.3333, 0.4868], ["Ga", 0.8333, 0.6667, 0.4868], ["Ga", 0.8333, 0.1667, 0.4868], ["N", 0.1667, 0.6667, 0.4732], ["N", 0.3333, 1.0, 0.4732], ["N", 0.1667, 0.1667, 0.4732], ["N", 0.3333, 0.5, 0.4732], ["N", 0.5, 0.8333, 0.4732], ["N", 0.5, 0.3333, 0.4732], ["N", 0.6667, 0.6667, 0.4732], ["N", 0.8333, 1.0, 0.4732], ["N", 0.6667, 0.1667, 0.4732], ["N", 0.8333, 0.5, 0.4732], ["N", 0.0, 0.8333, 0.4732], ["N", 1.0, 0.3333, 0.4732], ["Ga", 0.1667, 0.6667, 0.4315], ["Ga", 0.3333, 1.0, 0.4315], ["Ga", 0.1667, 0.1667, 0.4315], ["Ga", 0.3333, 0.5, 0.4315], ["Ga", 0.5, 0.8333, 0.4315], ["Ga", 0.5, 0.3333, 0.4315], ["Ga", 0.6667, 0.6667, 0.4315], ["Ga", 0.8333, 1.0, 0.4315], ["Ga", 0.6667, 0.1667, 0.4315], ["Ga", 0.8333, 0.5, 0.4315], ["Ga", 0.0, 0.8333, 0.4315], ["Ga", 1.0, 0.3333, 0.4315], ["N", 0.0, 0.5, 0.4179], ["N", 0.1667, 0.8333, 0.4179], ["N", 0.0, 0.0, 0.4179], ["N", 0.1667, 0.3333, 0.4179], ["N", 0.3333, 0.6667, 0.4179], ["N", 0.3333, 0.1667, 0.4179], ["N", 0.5, 0.5, 0.4179], ["N", 0.6667, 0.8333, 0.4179], ["N", 0.5, 0.0, 0.4179], ["N", 0.6667, 0.3333, 0.4179], ["N", 0.8333, 0.6667, 0.4179], ["N", 0.8333, 0.1667, 0.4179], ["Ga", 0.0, 0.5, 0.3762], ["Ga", 0.1667, 0.8333, 0.3762], ["Ga", 0.0, 0.0, 0.3762], ["Ga", 0.1667, 0.3333, 0.3762], ["Ga", 0.3333, 0.6667, 0.3762], ["Ga", 0.3333, 0.1667, 0.3762], ["Ga", 0.5, 0.5, 0.3762], ["Ga", 0.6667, 0.8333, 0.3762], ["Ga", 0.5, 0.0, 0.3762], ["Ga", 0.6667, 0.3333, 0.3762], ["Ga", 0.8333, 0.6667, 0.3762], ["Ga", 0.8333, 0.1667, 0.3762], ["N", 0.1667, 0.6667, 0.3626], ["N", 0.3333, 1.0, 0.3626], ["N", 0.1667, 0.1667, 0.3626], ["N", 0.3333, 0.5, 0.3626], ["N", 0.5, 0.8333, 0.3626], ["N", 0.5, 0.3333, 0.3626], ["N", 0.6667, 0.6667, 0.3626], ["N", 0.8333, 1.0, 0.3626], ["N", 0.6667, 0.1667, 0.3626], ["N", 0.8333, 0.5, 0.3626], ["N", 0.0, 0.8333, 0.3626], ["N", 1.0, 0.3333, 0.3626], ["H", 0.3333, 1.0, 0.3409], ["H", 0.1667, 0.1667, 0.3409], ["H", 0.3333, 0.5, 0.3409], ["H", 0.5, 0.8333, 0.3409], ["H", 0.6667, 0.6667, 0.3409], ["H", 0.6667, 0.1667, 0.3409], ["H", 0.8333, 0.5, 0.3409], ["H", 0.0, 0.8333, 0.3409], ["H", 1.0, 0.3333, 0.3409], ["Ga", 0.9971, 0.4958, 0.0005], ["Ga", 0.1658, 0.8303, 0.0003], ["Ga", 0.9989, 0.9971, 0.999], ["Ga", 0.1651, 0.3335, 0.9998], ["Ga", 0.3314, 0.6634, 0.0025], ["Ga", 0.3318, 0.1622, 0.9981], ["Ga", 0.4963, 0.4963, 0.0026], ["Ga", 0.6656, 0.8284, 0.0022], ["Ga", 0.5044, 0.9981, 0.9995], ["Ga", 0.6674, 0.3327, 0.9972], ["Ga", 0.8297, 0.6644, 0.9985], ["Ga", 0.8356, 0.1662, 0.9999], ["N", 0.1641, 0.6642, 0.0138], ["N", 0.3361, 0.9983, 0.0127], ["N", 0.1665, 0.1647, 0.0124], ["N", 0.3307, 0.4971, 0.0148], ["N", 0.4997, 0.8314, 0.015], ["N", 0.4982, 0.3274, 0.0124], ["N", 0.6655, 0.6621, 0.0149], ["N", 0.8338, 0.9974, 0.0131], ["N", 0.6682, 0.1677, 0.0125], ["N", 0.8301, 0.499, 0.0127], ["N", 0.9972, 0.8299, 0.013], ["N", 0.9995, 0.3315, 0.015], ["Ga", 0.1658, 0.6662, 0.0554], ["Ga", 0.3342, 0.0002, 0.0546], ["Ga", 0.1668, 0.1666, 0.0544], ["Ga", 0.3324, 0.4992, 0.0558], ["Ga", 0.5001, 0.8337, 0.0558], ["Ga", 0.5, 0.3315, 0.0546], ["Ga", 0.6672, 0.6662, 0.0558], ["Ga", 0.8341, 0.0004, 0.055], ["Ga", 0.6672, 0.1674, 0.0545], ["Ga", 0.8324, 0.4999, 0.0545], ["Ga", 0.9989, 0.8325, 0.0547], ["Ga", 0.0001, 0.3332, 0.0555], ["N", 0.0, 0.5, 0.0689], ["N", 0.1667, 0.8333, 0.0689], ["N", 0.0, 0.0, 0.0689], ["N", 0.1667, 0.3333, 0.0689], ["N", 0.3333, 0.6667, 0.0689], ["N", 0.3333, 0.1667, 0.0689], ["N", 0.5, 0.5, 0.0689], ["N", 0.6667, 0.8333, 0.0689], ["N", 0.5, 0.0, 0.0689], ["N", 0.6667, 0.3333, 0.0689], ["N", 0.8333, 0.6667, 0.0689], ["N", 0.8333, 0.1667, 0.0689], ["Ga", 0.0, 0.5, 0.1106], ["Ga", 0.1667, 0.8333, 0.1106], ["Ga", 0.0, 0.0, 0.1106], ["Ga", 0.1667, 0.3333, 0.1106], ["Ga", 0.3333, 0.6667, 0.1106], ["Ga", 0.3333, 0.1667, 0.1106], ["Ga", 0.5, 0.5, 0.1106], ["Ga", 0.6667, 0.8333, 0.1106], ["Ga", 0.5, 0.0, 0.1106], ["Ga", 0.6667, 0.3333, 0.1106], ["Ga", 0.8333, 0.6667, 0.1106], ["Ga", 0.8333, 0.1667, 0.1106], ["N", 0.1667, 0.6667, 0.1242], ["N", 0.3333, 1.0, 0.1242], ["N", 0.1667, 0.1667, 0.1242], ["N", 0.3333, 0.5, 0.1242], ["N", 0.5, 0.8333, 0.1242], ["N", 0.5, 0.3333, 0.1242], ["N", 0.6667, 0.6667, 0.1242], ["N", 0.8333, 1.0, 0.1242], ["N", 0.6667, 0.1667, 0.1242], ["N", 0.8333, 0.5, 0.1242], ["N", 0.0, 0.8333, 0.1242], ["N", 1.0, 0.3333, 0.1242], ["Ga", 0.1667, 0.6667, 0.1659], ["Ga", 0.3333, 1.0, 0.1659], ["Ga", 0.1667, 0.1667, 0.1659], ["Ga", 0.3333, 0.5, 0.1659], ["Ga", 0.5, 0.8333, 0.1659], ["Ga", 0.5, 0.3333, 0.1659], ["Ga", 0.6667, 0.6667, 0.1659], ["Ga", 0.8333, 1.0, 0.1659], ["Ga", 0.6667, 0.1667, 0.1659], ["Ga", 0.8333, 0.5, 0.1659], ["Ga", 0.0, 0.8333, 0.1659], ["Ga", 1.0, 0.3333, 0.1659], ["N", 0.0, 0.5, 0.1795], ["N", 0.1667, 0.8333, 0.1795], ["N", 0.0, 0.0, 0.1795], ["N", 0.1667, 0.3333, 0.1795], ["N", 0.3333, 0.6667, 0.1795], ["N", 0.3333, 0.1667, 0.1795], ["N", 0.5, 0.5, 0.1795], ["N", 0.6667, 0.8333, 0.1795], ["N", 0.5, 0.0, 0.1795], ["N", 0.6667, 0.3333, 0.1795], ["N", 0.8333, 0.6667, 0.1795], ["N", 0.8333, 0.1667, 0.1795], ["Ga", 0.0, 0.5, 0.2212], ["Ga", 0.1667, 0.8333, 0.2212], ["Ga", 0.0, 0.0, 0.2212], ["Ga", 0.1667, 0.3333, 0.2212], ["Ga", 0.3333, 0.6667, 0.2212], ["Ga", 0.3333, 0.1667, 0.2212], ["Ga", 0.5, 0.5, 0.2212], ["Ga", 0.6667, 0.8333, 0.2212], ["Ga", 0.5, 0.0, 0.2212], ["Ga", 0.6667, 0.3333, 0.2212], ["Ga", 0.8333, 0.6667, 0.2212], ["Ga", 0.8333, 0.1667, 0.2212], ["N", 0.1667, 0.6667, 0.2348], ["N", 0.3333, 1.0, 0.2348], ["N", 0.1667, 0.1667, 0.2348], ["N", 0.3333, 0.5, 0.2348], ["N", 0.5, 0.8333, 0.2348], ["N", 0.5, 0.3333, 0.2348], ["N", 0.6667, 0.6667, 0.2348], ["N", 0.8333, 1.0, 0.2348], ["N", 0.6667, 0.1667, 0.2348], ["N", 0.8333, 0.5, 0.2348], ["N", 0.0, 0.8333, 0.2348], ["N", 1.0, 0.3333, 0.2348], ["H", 0.3333, 1.0, 0.2565], ["H", 0.1667, 0.1667, 0.2565], ["H", 0.3333, 0.5, 0.2565], ["H", 0.5, 0.8333, 0.2565], ["H", 0.6667, 0.6667, 0.2565], ["H", 0.6667, 0.1667, 0.2565], ["H", 0.8333, 0.5, 0.2565], ["H", 0.0, 0.8333, 0.2565], ["H", 1.0, 0.3333, 0.2565], ["O", 0.8406, 0.1076, 0.68], ["Ta", 0.3468, 0.871, 0.6654], ["O", 0.0901, 0.6516, 0.8628], ["O", 0.6452, 0.7981, 0.9633], ["O", 0.3442, 0.0317, 0.6764], ["O", 0.5627, 0.915, 0.8153], ["O", 0.1194, 0.3623, 0.8512], ["O", 0.9599, 0.4576, 0.6373], ["O", 0.1266, 0.869, 0.8271], ["O", 0.0471, 0.2393, 0.9086], ["O", 0.7509, 0.5044, 0.7365], ["O", 0.3064, 0.1276, 0.9582], ["O", 0.2563, 0.9974, 0.7438], ["Ta", 0.6984, 0.3529, 0.9186], ["O", 0.386, 0.2523, 0.7649], ["Ta", 0.7151, 0.9992, 0.8447], ["O", 0.5322, 0.515, 0.7252], ["O", 0.6845, 0.8583, 0.6357], ["Ta", 0.4313, 0.1066, 0.7635], ["O", 0.3522, 0.8985, 0.7824], ["O", 0.615, 0.9564, 0.8767], ["Ta", 0.1576, 0.9807, 0.9403], ["O", 0.8382, 0.3096, 0.915], ["O", 0.6628, 0.3618, 0.6343], ["Ta", 0.5604, 0.4132, 0.754], ["Ta", 0.9281, 0.1583, 0.7604], ["Ta", 0.8198, 0.5021, 0.6583], ["O", 0.3244, 0.6456, 0.8702], ["O", 0.2099, 0.8307, 0.6377], ["O", 0.4871, 0.4983, 0.9634], ["O", 0.0827, 0.9438, 0.6984], ["Ta", 0.2114, 0.6915, 0.896], ["Mg", 0.9418, 0.3002, 0.8311], ["O", 0.8951, 0.6439, 0.6882], ["Mg", 0.6195, 0.5323, 0.8169], ["O", 0.0536, 0.0092, 0.6387], ["O", 0.8898, 0.274, 0.7402], ["Ta", 0.7362, 0.6266, 0.7076], ["O", 0.7229, 0.1717, 0.8329], ["Ta", 0.481, 0.6416, 0.6647], ["O", 0.9791, 0.2309, 0.7958], ["Ta", 0.1366, 0.9203, 0.8703], ["O", 0.3461, 0.6772, 0.9631], ["Ta", 0.6265, 0.6173, 0.9401], ["O", 0.0431, 0.0962, 0.7422], ["O", 0.5681, 0.2464, 0.7368], ["O", 0.8264, 0.6574, 0.8218], ["Ta", 0.0923, 0.1978, 0.8745], ["O", 0.4406, 0.1389, 0.8084], ["Ta", 0.2551, 0.803, 0.7414], ["O", 0.3525, 0.6026, 0.6969], ["Ta", 0.9003, 0.5811, 0.8531], ["O", 0.7925, 0.6593, 0.9595], ["O", 0.2157, 0.2168, 0.6904], ["Ta", 0.3205, 0.5016, 0.8498], ["O", 0.5251, 0.8739, 0.6801], ["O", 0.8678, 0.18, 0.9616], ["O", 0.1527, 0.0613, 0.8987], ["O", 0.5063, 0.5436, 0.8479], ["Mg", 0.7732, 0.3402, 0.7238], ["O", 0.1313, 0.5355, 0.9158], ["O", 0.6206, 0.1357, 0.7798], ["O", 0.0899, 0.3736, 0.6919], ["Ta", 0.9534, 0.2959, 0.6618], ["Ta", 0.9989, 0.3354, 0.9414], ["O", 0.5079, 0.7442, 0.7656], ["Mg", 0.5005, 0.368, 0.6527], ["O", 0.2978, 0.5338, 0.81], ["O", 0.8614, 0.6484, 0.633], ["O", 0.3671, 0.697, 0.6401], ["O", 0.6612, 0.333, 0.9576], ["O", 0.1629, 0.8413, 0.9613], ["Ta", 0.2641, 0.4073, 0.704], ["O", 0.5265, 0.5554, 0.6332], ["O", 0.8448, 0.7951, 0.73], ["Ta", 0.0351, 0.9169, 0.7379], ["O", 0.5506, 0.7068, 0.9166], ["Ta", 0.4923, 0.8087, 0.9431], ["O", 0.7941, 0.8896, 0.8302], ["O", 0.1534, 0.3498, 0.9615], ["O", 0.5083, 0.5192, 0.7822], ["O", 0.6664, 0.4093, 0.7886], ["O", 0.7975, 0.1665, 0.6329], ["Mg", 0.3279, 0.9382, 0.8216], ["O", 0.0149, 0.9841, 0.9591], ["O", 0.5183, 0.0013, 0.6375], ["O", 0.9815, 0.9039, 0.7825], ["O", 0.6523, 0.4604, 0.6806], ["Mg", 0.4852, 0.0167, 0.8899], ["O", 0.9029, 0.1322, 0.8586], ["Ta", 0.6378, 0.2696, 0.8154], ["O", 0.7542, 0.9932, 0.7649], ["O", 0.1411, 0.8287, 0.9064], ["O", 0.0739, 0.0398, 0.8484], ["O", 0.2586, 0.784, 0.7008], ["O", 0.8077, 0.4936, 0.8852], ["Ta", 0.3587, 0.5627, 0.7719], ["O", 0.3964, 0.4421, 0.6735], ["O", 0.652, 0.7126, 0.6843], ["O", 0.3348, 0.1968, 0.6377], ["Ta", 0.6807, 0.9957, 0.657], ["O", 0.0913, 0.3053, 0.6362], ["O", 0.5489, 0.2116, 0.8994], ["Ta", 0.9472, 0.8621, 0.8204], ["O", 0.6088, 0.4815, 0.9123], ["O", 0.069, 0.757, 0.7457], ["Mg", 0.5032, 0.3899, 0.8765], ["O", 0.9434, 0.7796, 0.866], ["O", 0.9813, 0.4716, 0.9623], ["Ta", 0.5663, 0.9349, 0.7744], ["O", 0.5952, 0.3609, 0.8433], ["O", 0.3007, 0.3335, 0.8721], ["O", 0.3253, 0.9549, 0.8637], ["O", 0.4715, 0.9579, 0.7396], ["O", 0.3859, 0.8376, 0.9123], ["O", 0.2655, 0.4127, 0.7452], ["O", 0.5337, 0.9768, 0.9612], ["Ta", 0.1905, 0.0696, 0.6675], ["O", 0.8693, 0.4332, 0.8284], ["O", 0.2446, 0.6402, 0.7569], ["O", 0.8396, 0.3602, 0.683]]}, "definitions": "The barrier for holes is the channel's valence edge less the insulator's, and that for electrons is the insulator's conduction edge less the channel's. By our own rule, the glass's valence edge passes over one filled level for every 20 anions, which in oxides usually puts it 0.2 to 0.7 eV under the highest, and with nitrogen can put it further. Its conduction edge passes over up to as many empty levels that are spread over fewer than ten atoms.", "run_times": ["r²SCAN and HSE06 on the channel's crystal (4 atoms): 11 s on 16 vCPUs (Intel Xeon).", "melt, quench and vibrations of the glass with PET-MAD, 6 runs (96 atoms): 1,979 to 2,067 s each on 4 vCPUs (AMD EPYC).", "r²SCAN relaxation of the glass in the DFT code, 6 runs (96 atoms): 147 to 316 s each on 16 vCPUs (AMD EPYC).", "levels of the glass in the DFT code, once with HSE06 and twice with dielectric-dependent PBE0, 6 runs (96 atoms): 260 to 437 s each on 16 vCPUs (AMD EPYC, Intel Xeon).", "melt and quench of the insulator on the channel with PET-MAD, 10 runs (289 atoms): 551 to 1,463 s each on 16 vCPUs (AMD EPYC, Intel Xeon).", "r²SCAN relaxation of the stack in the DFT code, 10 runs (379 atoms): 407 to 1,831 s each on 16 vCPUs (Intel Xeon)."]}